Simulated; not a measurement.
{"formula": "YMo2Al4", "space_group": "I4/mmm", "property": "orbital make-up of the electronic states", "method": {"name": "r²SCAN, with Löwdin's projections of the states", "program": "our DFT code", "known_error": "In our tests on 61 crystals, our DFT code and VASP agreed within 0.05 eV on a centre and 1 point on a share nine times in ten, but another choice of orbitals often changes a share by 10 to 60% of itself, and typically moves a centre by 0.1 eV, or by 0.3 for an early metal's d and 0.7 for a metal's p."}, "notes": ["Our DFT code projects the states on free atoms' orbitals, made orthogonal by Löwdin's method, and our own script averages over energy, so counts and shares are approximate.", "A shell's centre is the mean energy of the middle 80% of its filled states, over all its element's atoms, and its marks are the means around their 10% and 90% points. Its count includes its share of the bonds, so a formally empty shell has one too.", "Energies are from the Fermi level, and states are counted down to −17 eV. A shell may have gaps between its marks, so its centre is a mean and needn't be a level. Weight in a distant band can pull a mark far out, and the centre too.", "Densities of states are of both spins, and are converged to about 5%, except beside narrow peaks and in dips. Those at the Fermi level are averaged over about 0.1 eV, so beside a steep edge they take in its tail.", "The rest of the states lies in shells that aren't named, such as most elements' outer s, or in no orbital, as between the atoms. Most metals' empty p shells aren't projected on, so their neighbours' counts and shares take in part of that weight.", "The d shell of Y is wide enough to take in part of the neighbours' states, so its weight in the filled states and at the Fermi level can be too high."], "structure": {"cell": {"a": 6.717, "c": 5.337}, "sites": [["Y", "2a", 0, 0, 0], ["Mo", "4d", 0, 0.5, 0.25], ["Al", "8h", 0.306, 0.306, 0]], "relaxed_in": "r²SCAN", "starting_structure": "a calculated one, made by putting other elements into a structure from the Materials Project or the Crystallography Open Database and relaxing it with the learned potential PET-OMat"}, "values": {"filled_shells": {"Y 4d": {"electrons_per_atom": 2.3, "centre_eV": -2.47, "lower_mark_eV": -6.2, "upper_mark_eV": -0.6}, "Mo 4d": {"electrons_per_atom": 5.4, "centre_eV": -2.22, "lower_mark_eV": -4.6, "upper_mark_eV": -0.6}, "Al 3p": {"electrons_per_atom": 2.2, "centre_eV": -3.2, "lower_mark_eV": -6.7, "upper_mark_eV": -1.0}}, "states_at_the_fermi_level_per_eV_per_atom": 0.45, "mean_states_per_eV_per_atom_in_ranges_from_the_fermi_level": {"−1.5 to 0 eV": 0.58, "−0.3 to 0 eV": 0.49, "0 to 0.3 eV": 0.43, "0 to 1.5 eV": 0.49}, "shares_at_the_fermi_level_percent": {"Mo 4d": 64, "Al 3p": 15, "Y 4d": 13, "the rest": 8}, "states_at_the_fermi_level_per_eV_per_atom_of_its_element": {"Y 4d": 0.41, "Mo 4d": 1.0, "Al 3p": 0.12}}, "ground_state": {"method": "r²SCAN", "program": "our DFT code", "energy_above_hull_meV_per_atom": 9, "magnetic_order": "none"}, "notes_on_the_results": {"notes": ["Within 1.5 eV of the Fermi level the density of states, per eV and atom and averaged over about 0.1 eV, is highest (0.96) at −0.90 eV. It stays above half of that from −2.83 to −0.68 eV, which reaches beyond those 1.5 eV. Within 1.5 eV of the Fermi level it is lowest (0.30) at −0.50 eV."]}, "run_times": {"this_property": ["Our DFT code, r²SCAN single point with density of states (7 atoms, 9×9×9 k-mesh, 16×16×16 k-mesh for the density of states): 11 s on 16 vCPUs (AMD EPYC)."]}}